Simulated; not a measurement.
{"formula": "Y3CuZn", "space_group": "Cmcm", "property": "magnetic moments under pressure", "method": {"name": "r²SCAN, from cells of slightly less and more volume with the shape and atoms relaxed, at 0 K", "program": "dft", "known_error": "In our tests of r²SCAN on three strongly magnetic metals, the net moment's fall with pressure was within 12% of the measured one in two of them, but three times too small in YFe₂, and in 29 crystals whose d ln m/d ln V was 1 or more, another meta-GGA found no magnetic order in half, and typically differed by a factor of two in the rest."}, "caution": "The crystal's structure or ground state is in some doubt; see the notes after the results.", "structure": {"cell": {"a": 4.996, "b": 19.289, "c": 5.003}, "sites": [["Y", "4c", 0, 0.0688, 0.25], ["Y", "4c", 0, 0.2481, 0.25], ["Y", "4c", 0, 0.4278, 0.25], ["Cu", "4c", 0, 0.6609, 0.25], ["Zn", "4c", 0, 0.8416, 0.25]], "relaxed_in": "r²SCAN", "starting_structure": "a calculated one from the Alexandria database"}, "values": {"log_moment_slope_with_log_volume": -0.4, "hydrostatic_bulk_modulus_GPa": 59.3}, "ground_state": {"method": "r²SCAN", "program": "dft", "energy_above_hull_meV_per_atom": 38, "magnetic_order": "antiferromagnetic"}, "notes_on_the_results": {"notes": ["With 2% less and more volume (steps of 0.02 in ln V), and the shape and atoms relaxed, in the same magnetic order, the pressure changes by +1.23 and −1.14 GPa, which is a bulk modulus of 59.3 GPa. Each 1% of volume changes a by 0.29%, b by 0.40% and c by 0.31%.", "The integral of the spin density's size, which is 0.20 μB per atom, changes by +0.71% when squeezed and by −0.88% when stretched, so d ln m/d ln V is −0.40.", "The remaining notes are on the crystal's structure and ground state.", "Only some starts reach its moments, and DFT often gives such a metal moments that the real one lacks, so this one's may not be real."]}, "run_times": {"this_property": ["r²SCAN relaxation in a fixed cell, 7 runs (20 atoms, 192 k-points, spin-polarised): from 40 s (1 step) to 83 s (3 steps) on 16 vCPUs (AMD EPYC), summing to 7.5 min."]}}